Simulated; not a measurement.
{"series": "Hf0.5Zr0.5O2 with 2 uncompensated anion vacancies, in a cell of 32 formula units, as a (001) film", "what_changes": "the strain", "about": "These values are gathered from the members' own records, and the series may have further members that aren't given here. A pair of members is compared in the methods that have both. The methods disagree on it if two put it in opposite orders, each by more than any stated margin, and it's otherwise too close to tell if one is within that margin. Signs are counted likewise. A percentage is null where the mean size is within the margin. Agreement between methods doesn't show that they're right.", "quantities": [{"quantity": "the monoclinic (P2₁/c) phase's energy over that of the polar phase in the film's named orientation, in meV per formula unit", "methods_and_checks": ["DFT, from structures that the learned potential PET-MAD proposed. Each semilocal functional has its own relaxations, and any other method is a single point on those of r²SCAN+rVV10. A film is a bulk cell, strained from its own composition's stress-free polar phase. This phase takes its lowest orientation on that plane in r²SCAN+rVV10, while the polar one that it's set against isn't turned. The other methods mostly keep that orientation, which needn't be their lowest. The nearest checks against measurements follow, for r²SCAN+rVV10. The tetragonal phase's energy over the monoclinic's at 0 K, against the heats of that change in hot HfO2 and ZrO2: 28% too high on 2 values (mark 30%); the change is 98% off. This missed our marks. Whether the dopants with which one lab found a high remanent polarisation (Y, La, Sr, Ba, Nd, Sm and Er) favour polar over monoclinic HfO2, at 6.25%, more than those with a low one (Al, Ga, In, Mg, Co and Ni): 42 of 42 pairs go the right way. This met our marks. The order within either group wasn't tested. Which way HfO2's phases move with more Y, Sr, Ba, Mg or Ce, against experiment: 5 of 6 go the right way. This met our marks. The wrong one is Mg's."], "members": [{"member": "-2%", "r²SCAN+rVV10": -23.2, "r²SCAN": -38.0, "PBEsol": -35.6, "LDA": -24.3, "HSE06": -43.2}, {"member": "0%", "r²SCAN+rVV10": -25.6, "r²SCAN": -39.2, "PBEsol": -38.9, "LDA": -28.6, "HSE06": -45.9}, {"member": "2%", "note": "A cell that was begun as the tetragonal phase ended nearest to the monoclinic one, 6.6 meV per formula unit lower in r²SCAN+rVV10, and isn't counted.", "r²SCAN": -75.6, "PBEsol": -71.9, "LDA": -60.5, "HSE06": -85.6}]}, {"quantity": "the tetragonal (P4₂/nmc) phase's energy over that of the polar phase in the film's named orientation, in meV per formula unit", "methods_and_checks": ["DFT, from structures that the learned potential PET-MAD proposed. Each semilocal functional has its own relaxations, and any other method is a single point on those of r²SCAN+rVV10. A film is a bulk cell, strained from its own composition's stress-free polar phase. This phase takes its lowest orientation on that plane in r²SCAN+rVV10, while the polar one that it's set against isn't turned. The other methods mostly keep that orientation, which needn't be their lowest. The nearest checks against measurements follow, for r²SCAN+rVV10. The tetragonal phase's energy over the monoclinic's at 0 K, against the heats of that change in hot HfO2 and ZrO2: 28% too high on 2 values (mark 30%); the change is 98% off. This missed our marks. Whether the dopants with which one lab found a high remanent polarisation (Y, La, Sr, Ba, Nd, Sm and Er) favour polar over monoclinic HfO2, at 6.25%, more than those with a low one (Al, Ga, In, Mg, Co and Ni): 42 of 42 pairs go the right way. This met our marks. The order within either group wasn't tested. Which way HfO2's phases move with more Y, Sr, Ba, Mg or Ce, against experiment: 5 of 6 go the right way. This met our marks. The wrong one is Mg's."], "members": [{"member": "-2%", "r²SCAN+rVV10": 33.2, "r²SCAN": 35.7, "PBEsol": 32.1, "LDA": 18.9, "HSE06": 31.2}, {"member": "0%", "r²SCAN+rVV10": 49.1, "r²SCAN": 49.8, "PBEsol": 49.4, "LDA": 42.1, "HSE06": 48.8}, {"member": "2%", "note": "No value, as the tetragonal phase relaxed to a structure nearer to the monoclinic phase."}], "agreement": {"margin": 2.0, "all methods": {"on_each_member's_sign": {"agree": 2, "disagree": 0}, "on_each_pair's_order": {"agree": 1, "disagree": 0}}, "r²SCAN against r²SCAN+rVV10": {"on_each_member's_sign": {"agree": 2, "disagree": 0}, "on_each_pair's_order": {"agree": 1, "disagree": 0}, "mean_difference": 1.6, "mean_absolute_difference_as_percent_of_the_mean_size": 3.9, "mean_absolute_difference_in_changes_between_members_as_percent_of_their_mean_size": 11.3}, "PBEsol against r²SCAN+rVV10": {"on_each_member's_sign": {"agree": 2, "disagree": 0}, "on_each_pair's_order": {"agree": 1, "disagree": 0}, "mean_difference": -0.4, "mean_absolute_difference_as_percent_of_the_mean_size": 1.7, "mean_absolute_difference_in_changes_between_members_as_percent_of_their_mean_size": 8.8}, "LDA against r²SCAN+rVV10": {"on_each_member's_sign": {"agree": 2, "disagree": 0}, "on_each_pair's_order": {"agree": 1, "disagree": 0}, "mean_difference": -10.7, "mean_absolute_difference_as_percent_of_the_mean_size": 25.9, "mean_absolute_difference_in_changes_between_members_as_percent_of_their_mean_size": 45.9}, "HSE06 against r²SCAN+rVV10": {"on_each_member's_sign": {"agree": 2, "disagree": 0}, "on_each_pair's_order": {"agree": 1, "disagree": 0}, "mean_difference": -1.15, "mean_absolute_difference_as_percent_of_the_mean_size": 2.8, "mean_absolute_difference_in_changes_between_members_as_percent_of_their_mean_size": 10.7}}}, {"quantity": "the best-oriented polar phase's energy over that of the polar phase in the film's named orientation, in meV per formula unit", "methods_and_checks": ["DFT, from structures that the learned potential PET-MAD proposed. Each semilocal functional has its own relaxations, and any other method is a single point on those of r²SCAN+rVV10. A film is a bulk cell, strained from its own composition's stress-free polar phase. This phase takes its lowest orientation on that plane in r²SCAN+rVV10, while the polar one that it's set against isn't turned. The other methods mostly keep that orientation, which needn't be their lowest. The nearest checks against measurements follow, for r²SCAN+rVV10. The tetragonal phase's energy over the monoclinic's at 0 K, against the heats of that change in hot HfO2 and ZrO2: 28% too high on 2 values (mark 30%); the change is 98% off. This missed our marks. Whether the dopants with which one lab found a high remanent polarisation (Y, La, Sr, Ba, Nd, Sm and Er) favour polar over monoclinic HfO2, at 6.25%, more than those with a low one (Al, Ga, In, Mg, Co and Ni): 42 of 42 pairs go the right way. This met our marks. The order within either group wasn't tested. Which way HfO2's phases move with more Y, Sr, Ba, Mg or Ce, against experiment: 5 of 6 go the right way. This met our marks. The wrong one is Mg's."], "members": [{"member": "-2%", "r²SCAN+rVV10": -20.5, "r²SCAN": -20.3, "PBEsol": -19.8, "LDA": -20.7, "HSE06": -24.3}, {"member": "0%", "r²SCAN+rVV10": 0.0, "r²SCAN": 0.0, "PBEsol": 0.0, "LDA": 0.0, "HSE06": 0.1}, {"member": "2%", "r²SCAN+rVV10": -6.8, "r²SCAN": -7.6, "PBEsol": -5.6, "LDA": -4.0, "HSE06": -7.9}], "agreement": {"margin": 2.0, "all methods": {"on_each_member's_sign": {"agree": 2, "disagree": 0, "too_close_to_tell": 1}, "on_each_pair's_order": {"agree": 3, "disagree": 0}}, "r²SCAN against r²SCAN+rVV10": {"on_each_member's_sign": {"agree": 2, "disagree": 0, "too_close_to_tell": 1}, "on_each_pair's_order": {"agree": 3, "disagree": 0}, "mean_difference": -0.2, "mean_absolute_difference_as_percent_of_the_mean_size": 3.7, "mean_absolute_difference_in_changes_between_members_as_percent_of_their_mean_size": 4.9}, "PBEsol against r²SCAN+rVV10": {"on_each_member's_sign": {"agree": 2, "disagree": 0, "too_close_to_tell": 1}, "on_each_pair's_order": {"agree": 3, "disagree": 0}, "mean_difference": 0.633, "mean_absolute_difference_as_percent_of_the_mean_size": 7.0, "mean_absolute_difference_in_changes_between_members_as_percent_of_their_mean_size": 5.9}, "LDA against r²SCAN+rVV10": {"on_each_member's_sign": {"agree": 2, "disagree": 0, "too_close_to_tell": 1}, "on_each_pair's_order": {"agree": 3, "disagree": 0}, "mean_difference": 0.867, "mean_absolute_difference_as_percent_of_the_mean_size": 11.0, "mean_absolute_difference_in_changes_between_members_as_percent_of_their_mean_size": 14.6}, "HSE06 against r²SCAN+rVV10": {"on_each_member's_sign": {"agree": 2, "disagree": 0, "too_close_to_tell": 1}, "on_each_pair's_order": {"agree": 3, "disagree": 0}, "mean_difference": -1.6, "mean_absolute_difference_as_percent_of_the_mean_size": 18.3, "mean_absolute_difference_in_changes_between_members_as_percent_of_their_mean_size": 19.0}}}, {"quantity": "the polar phase's gap, in eV", "methods_and_checks": ["DFT, from structures that the learned potential PET-MAD proposed. Each semilocal functional has its own relaxations, and any other method is a single point on those of r²SCAN+rVV10. A film is a bulk cell, strained from its own composition's stress-free polar phase. The gap counts a defect's level. The nearest checks against measurements follow. The HSE06 gap, against a film of Hf0.5Zr0.5O2: 6% too high on 1 value (mark 10%). This met our marks."], "members": [{"member": "-2%", "r²SCAN+rVV10": 1.79, "r²SCAN": 1.77, "PBEsol": 1.44, "LDA": 1.4, "HSE06": 2.43}, {"member": "0%", "r²SCAN+rVV10": 1.73, "r²SCAN": 1.72, "PBEsol": 1.41, "LDA": 1.39, "HSE06": 2.37}, {"member": "2%", "r²SCAN+rVV10": 1.66, "r²SCAN": 1.64, "PBEsol": 1.35, "LDA": 1.33, "HSE06": 2.27}], "agreement": {"margin": 0.03, "all methods": {"on_each_member's_sign": {"agree": 3, "disagree": 0}, "on_each_pair's_order": {"agree": 2, "disagree": 0, "too_close_to_tell": 1}}, "r²SCAN against r²SCAN+rVV10": {"on_each_member's_sign": {"agree": 3, "disagree": 0}, "on_each_pair's_order": {"agree": 3, "disagree": 0}, "mean_difference": -0.0167, "mean_absolute_difference_as_percent_of_the_mean_size": 1.0, "mean_absolute_difference_in_changes_between_members_as_percent_of_their_mean_size": 7.7}, "PBEsol against r²SCAN+rVV10": {"on_each_member's_sign": {"agree": 3, "disagree": 0}, "on_each_pair's_order": {"agree": 2, "disagree": 0, "too_close_to_tell": 1}, "mean_difference": -0.327, "mean_absolute_difference_as_percent_of_the_mean_size": 18.9, "mean_absolute_difference_in_changes_between_members_as_percent_of_their_mean_size": 30.8}, "LDA against r²SCAN+rVV10": {"on_each_member's_sign": {"agree": 3, "disagree": 0}, "on_each_pair's_order": {"agree": 2, "disagree": 0, "too_close_to_tell": 1}, "mean_difference": -0.353, "mean_absolute_difference_as_percent_of_the_mean_size": 20.5, "mean_absolute_difference_in_changes_between_members_as_percent_of_their_mean_size": 46.2}, "HSE06 against r²SCAN+rVV10": {"on_each_member's_sign": {"agree": 3, "disagree": 0}, "on_each_pair's_order": {"agree": 3, "disagree": 0}, "mean_difference": 0.63, "mean_absolute_difference_as_percent_of_the_mean_size": 36.5, "mean_absolute_difference_in_changes_between_members_as_percent_of_their_mean_size": 23.1}}}, {"quantity": "the barrier to uniform reversal across the cation planes, in meV per formula unit", "methods_and_checks": ["DFT, from structures that the learned potential PET-MAD proposed. Each semilocal functional has its own relaxations, and any other method is a single point on those of r²SCAN+rVV10. A film is a bulk cell, strained from its own composition's stress-free polar phase. A barrier is its top over the starting state, so it leaves out the larger climb from any lower structure on the way. Barriers have no measured values. The nearest checks against measurements follow, for r²SCAN+rVV10. The steepest slope of a uniform reversal's energy against its polarisation, on the route where it's least, against the coercive fields along c of (111) HfO2 films with Ce, Y or Zr: 7.7 times as large on 5 values (mark 50%). This missed our marks. Films switch by nuclei and moving walls."], "members": [{"member": "-2%", "r²SCAN+rVV10": 118.3, "r²SCAN": 131.2, "PBEsol": 118.2, "LDA": 114.0, "HSE06": 145.5}, {"member": "0%", "r²SCAN+rVV10": 129.0, "r²SCAN": 145.3, "PBEsol": 131.0, "LDA": 121.7, "HSE06": 164.9}, {"member": "2%", "r²SCAN+rVV10": 122.1, "r²SCAN": 143.7, "PBEsol": 122.7, "LDA": 105.1, "HSE06": 164.5}], "agreement": {"margin": 2.0, "all methods": {"on_each_member's_sign": {"agree": 3, "disagree": 0}, "on_each_pair's_order": {"agree": 1, "disagree": 1, "too_close_to_tell": 1}}, "r²SCAN against r²SCAN+rVV10": {"on_each_member's_sign": {"agree": 3, "disagree": 0}, "on_each_pair's_order": {"agree": 2, "disagree": 0, "too_close_to_tell": 1}, "mean_difference": 16.9, "mean_absolute_difference_as_percent_of_the_mean_size": 13.8, "mean_absolute_difference_in_changes_between_members_as_percent_of_their_mean_size": 81.3}, "PBEsol against r²SCAN+rVV10": {"on_each_member's_sign": {"agree": 3, "disagree": 0}, "on_each_pair's_order": {"agree": 3, "disagree": 0}, "mean_difference": 0.833, "mean_absolute_difference_as_percent_of_the_mean_size": 0.7, "mean_absolute_difference_in_changes_between_members_as_percent_of_their_mean_size": 19.6}, "LDA against r²SCAN+rVV10": {"on_each_member's_sign": {"agree": 3, "disagree": 0}, "on_each_pair's_order": {"agree": 2, "disagree": 1}, "mean_difference": -9.53, "mean_absolute_difference_as_percent_of_the_mean_size": 7.7, "mean_absolute_difference_in_changes_between_members_as_percent_of_their_mean_size": 118.7}, "HSE06 against r²SCAN+rVV10": {"on_each_member's_sign": {"agree": 3, "disagree": 0}, "on_each_pair's_order": {"agree": 2, "disagree": 0, "too_close_to_tell": 1}, "mean_difference": 35.2, "mean_absolute_difference_as_percent_of_the_mean_size": 28.6, "mean_absolute_difference_in_changes_between_members_as_percent_of_their_mean_size": 142.1}}}, {"quantity": "the barrier on the lowest free path found, in meV per formula unit", "methods_and_checks": ["DFT, from structures that the learned potential PET-MAD proposed. Each semilocal functional has its own relaxations, and any other method is a single point on those of r²SCAN+rVV10. A film is a bulk cell, strained from its own composition's stress-free polar phase. A barrier is its top over the starting state, so it leaves out the larger climb from any lower structure on the way. On a free path the rows of atoms needn't reverse in step, so its barrier depends on the cell's size. The main method is r²SCAN+rVV10. The other methods have only the saddle that is highest in the main one. Barriers have no measured values. The nearest checks against measurements follow, for r²SCAN+rVV10. The steepest slope of a uniform reversal's energy against its polarisation, on the route where it's least, against the coercive fields along c of (111) HfO2 films with Ce, Y or Zr: 7.7 times as large on 5 values (mark 50%). This missed our marks. Films switch by nuclei and moving walls."], "members": [{"member": "-2%", "r²SCAN+rVV10": 31.5, "r²SCAN": 32.9, "PBEsol": 30.7, "LDA": 32.1, "HSE06": 36.0}, {"member": "0%", "note": "Its own record lists a doubt. r²SCAN+rVV10 found no saddle near the free path's top, which was only relaxed across PET-MAD's path, and wasn't relaxed in other functionals.", "r²SCAN+rVV10": 37.1, "HSE06": 41.6}, {"member": "2%", "note": "Its own record lists a doubt. In r²SCAN and PBEsol no saddle was found near the free path's top, so it has no value there. In PET-MAD the free path passes through a structure 76 meV per formula unit below both polar states. The barrier that is given counts from the start, and the climb out of that structure is larger. On the free path HSE06 has only a point at the r²SCAN+rVV10 top, and is much lower there. Its own top may lie elsewhere on that path and be higher. The free path's top lies at 0.43 eV a cell in PET-MAD and 0.88 in r²SCAN+rVV10, where an atom has moved 0.45 Å from the path. So the search is a poor guide here, and it wasn't tested that this saddle still joins the two states.", "r²SCAN+rVV10": 27.8, "LDA": 29.6, "HSE06": 4.2}], "agreement": {"margin": 2.0, "all methods": {"on_each_member's_sign": {"agree": 3, "disagree": 0}, "on_each_pair's_order": {"agree": 3, "disagree": 0}}, "HSE06 against r²SCAN+rVV10": {"on_each_member's_sign": {"agree": 3, "disagree": 0}, "on_each_pair's_order": {"agree": 3, "disagree": 0}, "mean_difference": -4.87, "mean_absolute_difference_as_percent_of_the_mean_size": 33.8, "mean_absolute_difference_in_changes_between_members_as_percent_of_their_mean_size": 302.2}, "LDA against r²SCAN+rVV10": {"on_each_member's_sign": {"agree": 2, "disagree": 0}, "on_each_pair's_order": {"agree": 1, "disagree": 0}, "mean_difference": 1.2, "mean_absolute_difference_as_percent_of_the_mean_size": 4.0, "mean_absolute_difference_in_changes_between_members_as_percent_of_their_mean_size": 32.4}}}, {"quantity": "the polarisation that reverses by the tetragonal structure, in μC/cm²", "methods_and_checks": ["DFT, from structures that the learned potential PET-MAD proposed. Each semilocal functional has its own relaxations, and any other method is a single point on those of r²SCAN+rVV10. A film is a bulk cell, strained from its own composition's stress-free polar phase. The nearest checks against measurements follow, for r²SCAN+rVV10. The polarisation by the tetragonal route, against spontaneous ones inferred from Y-doped HfO2 films: 12% off on 3 values (mark 20%). This met our marks. That polarisation, against √3 times the remanent one of (111) HfO2 films with Ce, Y or Zr: 2.1 times as large on 5 values (mark 20%); the changes are 46% off; 2 of 2 go the right way. This missed our marks. A remanent value counts only the part of a film that is polar and switches."], "members": [{"member": "-2%", "r²SCAN+rVV10": 61.6, "r²SCAN": 59.9, "PBEsol": 62.0, "LDA": 63.7}, {"member": "0%", "note": "No value, for a reason that its own record gives."}, {"member": "2%", "note": "Its own record lists a doubt. In images of the route by the tetragonal structure, the DFT code warned of no_initial_moments.", "r²SCAN+rVV10": 49.4, "r²SCAN": 46.3, "PBEsol": 50.3, "LDA": 54.0}], "agreement": {"margin": 0.3, "all methods": {"on_each_member's_sign": {"agree": 2, "disagree": 0}, "on_each_pair's_order": {"agree": 1, "disagree": 0}}, "r²SCAN against r²SCAN+rVV10": {"on_each_member's_sign": {"agree": 2, "disagree": 0}, "on_each_pair's_order": {"agree": 1, "disagree": 0}, "mean_difference": -2.4, "mean_absolute_difference_as_percent_of_the_mean_size": 4.3, "mean_absolute_difference_in_changes_between_members_as_percent_of_their_mean_size": 11.5}, "PBEsol against r²SCAN+rVV10": {"on_each_member's_sign": {"agree": 2, "disagree": 0}, "on_each_pair's_order": {"agree": 1, "disagree": 0}, "mean_difference": 0.65, "mean_absolute_difference_as_percent_of_the_mean_size": 1.2, "mean_absolute_difference_in_changes_between_members_as_percent_of_their_mean_size": 4.1}, "LDA against r²SCAN+rVV10": {"on_each_member's_sign": {"agree": 2, "disagree": 0}, "on_each_pair's_order": {"agree": 1, "disagree": 0}, "mean_difference": 3.35, "mean_absolute_difference_as_percent_of_the_mean_size": 6.0, "mean_absolute_difference_in_changes_between_members_as_percent_of_their_mean_size": 20.5}}}, {"quantity": "the polarisation that reverses across the cation planes, in μC/cm²", "methods_and_checks": ["DFT, from structures that the learned potential PET-MAD proposed. Each semilocal functional has its own relaxations, and any other method is a single point on those of r²SCAN+rVV10. A film is a bulk cell, strained from its own composition's stress-free polar phase. The nearest checks against measurements follow, for r²SCAN+rVV10. The polarisation by the tetragonal route, against spontaneous ones inferred from Y-doped HfO2 films: 12% off on 3 values (mark 20%). This met our marks. That polarisation, against √3 times the remanent one of (111) HfO2 films with Ce, Y or Zr: 2.1 times as large on 5 values (mark 20%); the changes are 46% off; 2 of 2 go the right way. This missed our marks. A remanent value counts only the part of a film that is polar and switches."], "members": [{"member": "-2%", "r²SCAN+rVV10": 64.8, "r²SCAN": 65.9, "PBEsol": 64.7, "LDA": 65.1}, {"member": "0%", "r²SCAN+rVV10": 65.5, "r²SCAN": 67.0, "PBEsol": 65.1, "LDA": 64.6}, {"member": "2%", "r²SCAN+rVV10": 67.4, "r²SCAN": 69.8, "PBEsol": 66.6, "LDA": 64.8}], "agreement": {"margin": 0.3, "all methods": {"on_each_member's_sign": {"agree": 3, "disagree": 0}, "on_each_pair's_order": {"agree": 0, "disagree": 1, "too_close_to_tell": 2}}, "r²SCAN against r²SCAN+rVV10": {"on_each_member's_sign": {"agree": 3, "disagree": 0}, "on_each_pair's_order": {"agree": 3, "disagree": 0}, "mean_difference": 1.67, "mean_absolute_difference_as_percent_of_the_mean_size": 2.5, "mean_absolute_difference_in_changes_between_members_as_percent_of_their_mean_size": 50.0}, "PBEsol against r²SCAN+rVV10": {"on_each_member's_sign": {"agree": 3, "disagree": 0}, "on_each_pair's_order": {"agree": 3, "disagree": 0}, "mean_difference": -0.433, "mean_absolute_difference_as_percent_of_the_mean_size": 0.7, "mean_absolute_difference_in_changes_between_members_as_percent_of_their_mean_size": 26.9}, "LDA against r²SCAN+rVV10": {"on_each_member's_sign": {"agree": 3, "disagree": 0}, "on_each_pair's_order": {"agree": 0, "disagree": 1, "too_close_to_tell": 2}, "mean_difference": -1.07, "mean_absolute_difference_as_percent_of_the_mean_size": 1.9, "mean_absolute_difference_in_changes_between_members_as_percent_of_their_mean_size": 111.5}}}]}